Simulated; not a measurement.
{"material": "amorphous Ti₀.₆Hf₀.₄O₂ on GaSb", "family": "amorphous insulators on silicon, germanium and other cubic channels", "design": {"channel": "GaSb", "host": "Ti", "guest": "Hf", "share": 0.4, "nitrogen": 0}, "what": "one cell of amorphous Ti₀.₆Hf₀.₄O₂", "formula": "Hf14Ti21O70", "method": "Quenched from the melt with the learned potential PET-MAD, which also gave the vibrations, and relaxed with its cell in r²SCAN (our DFT code). The gap with vibrations is from one snapshot, so its difference from the gap at rest is noisy. A gap is at Γ. It passes over one filled level for every 20 anions, and up to as many empty ones that are spread over fewer than ten atoms. The optical permittivity is from r²SCAN in VASP.", "check_against_measurements": {"summary": "This method failed its check, against internal photoemission from one group on 12 channels and photoemission from seven groups on silicon. Between channels, a change in the insulator's conduction edge over the channel's valence edge was 0.68 eV off (root mean square), where 0.5 was allowed and predicting no change gives 0.70. A change of insulator was 0.69 eV off for electrons, against 0.64, and 0.87 for holes, against 0.92. Without silica, both were about twice as far off as predicting no change. Against internal photoemission, the conduction edges of insulators other than silica lay 0.5 eV too low on silicon, on average, and 0.5 eV too high on germanium. Barriers for holes were 0.7 eV too high on average, and Al₂O₃'s and HfO₂'s on silicon 0.9 to 2.3 eV too high. Nine of the alloy channels weren't compared, SiGe among them. The channel's gap, which the barrier for electrons subtracts, is unchecked, as are the density, the permittivity and the bonds.", "properties": {}}, "caveats": ["By our own rule, a cell is partly crystallised if its cations' strongest Bragg peak is over half a perfect crystal's. Glassy ones have 0.15 to 0.4 of it, and some lie between.", "The hybrid's gaps of these glasses can miss those of real films by about 2 eV either way. Silica's is 9.9 eV against a measured 8.9 (Afanas'ev and Stesmans, 2000)."], "quench_ps": 14.1, "partly_crystallised": false, "density_g_cm3": 5.328, "optical_permittivity_zz": 4.321, "gap_ev": {"r2scan": 3.686, "hse06": 4.935, "dielectric_dependent_pbe0": 5.52, "dielectric_dependent_pbe0_with_vibrations": 5.211}, "cations": {"Hf": {"anions_around": 6.286, "median_bond_angstrom": 2.106}, "Ti": {"anions_around": 5.238, "median_bond_angstrom": 1.9}}, "largest_force_left_ev_angstrom": 0.035, "structure_from_learned_potential": {"lattice_angstrom": [[11.316, 0.0, 0.0], [0.0, 11.316, 0.0], [0.0, 0.0, 11.316]], "sites_fractional": [["Ti", 0.4198, 0.018, 0.8573], ["O", 0.9819, 0.7351, 0.2996], ["Ti", 0.8071, 0.6573, 0.7251], ["Ti", 0.7525, 0.0953, 0.9891], ["Hf", 0.5467, 0.4471, 0.7322], ["O", 0.9225, 0.6577, 0.8655], ["O", 0.4937, 0.8515, 0.8406], ["Ti", 0.9868, 0.5059, 0.8263], ["Ti", 0.9254, 0.7278, 0.4477], ["O", 0.0557, 0.3466, 0.7607], ["Ti", 0.956, 0.68, 0.1559], ["O", 0.4647, 0.502, 0.572], ["O", 0.567, 0.4496, 0.9099], ["O", 0.9692, 0.5621, 0.4581], ["O", 0.7288, 0.2133, 0.3491], ["O", 0.7296, 0.3511, 0.1344], ["O", 0.1164, 0.7137, 0.5203], ["Hf", 0.3598, 0.7397, 0.8523], ["O", 0.2994, 0.9041, 0.9354], ["O", 0.8941, 0.5225, 0.6972], ["O", 0.93, 0.0553, 0.2425], ["Ti", 0.6549, 0.1455, 0.746], ["O", 0.1046, 0.1469, 0.3933], ["Hf", 0.0461, 0.2169, 0.5556], ["Hf", 0.345, 0.1455, 0.153], ["O", 0.3451, 0.4214, 0.0562], ["Ti", 0.7548, 0.1146, 0.4678], ["O", 0.7462, 0.7946, 0.8326], ["O", 0.1484, 0.5195, 0.8767], ["O", 0.1184, 0.9489, 0.6354], ["O", 0.7608, 0.9846, 0.6931], ["O", 0.098, 0.4073, 0.1285], ["O", 0.9143, 0.0851, 0.4974], ["O", 0.1112, 0.9345, 0.2165], ["Hf", 0.9318, 0.9491, 0.6319], ["O", 0.6816, 0.1749, 0.5934], ["O", 0.4148, 0.0914, 0.3063], ["Ti", 0.0305, 0.0003, 0.3453], ["Hf", 0.2028, 0.5266, 0.0394], ["O", 0.3002, 0.3096, 0.267], ["O", 0.5553, 0.2614, 0.7923], ["O", 0.8646, 0.7757, 0.0697], ["Hf", 0.2243, 0.8283, 0.0976], ["Hf", 0.1222, 0.2918, 0.2759], ["O", 0.2098, 0.2586, 0.6206], ["Ti", 0.3664, 0.9378, 0.3186], ["O", 0.1985, 0.5075, 0.6293], ["O", 0.9411, 0.3283, 0.2795], ["Hf", 0.9017, 0.3757, 0.1086], ["O", 0.8669, 0.9828, 0.9911], ["O", 0.9195, 0.4014, 0.9277], ["O", 0.5302, 0.0303, 0.7185], ["O", 0.5425, 0.3653, 0.3342], ["Ti", 0.2179, 0.3782, 0.7196], ["Ti", 0.8989, 0.4155, 0.4183], ["O", 0.2988, 0.0525, 0.7714], ["O", 0.4427, 0.6169, 0.759], ["O", 0.6731, 0.1196, 0.1262], ["O", 0.2373, 0.7958, 0.7408], ["O", 0.362, 0.3789, 0.8008], ["Ti", 0.6384, 0.8201, 0.443], ["O", 0.0984, 0.3793, 0.437], ["O", 0.8847, 0.5424, 0.1533], ["O", 0.9004, 0.3151, 0.5382], ["Ti", 0.4245, 0.4031, 0.2244], ["Hf", 0.0245, 0.0426, 0.0838], ["O", 0.921, 0.199, 0.0401], ["O", 0.5621, 0.6413, 0.4444], ["O", 0.3022, 0.7787, 0.2545], ["O", 0.6399, 0.0294, 0.898], ["O", 0.4046, 0.1412, 0.9745], ["Ti", 0.1404, 0.5421, 0.4854], ["O", 0.3638, 0.7318, 0.5407], ["Hf", 0.4565, 0.3259, 0.9458], ["Hf", 0.1526, 0.9547, 0.8242], ["O", 0.4919, 0.2767, 0.1315], ["Hf", 0.3935, 0.6704, 0.3558], ["O", 0.8706, 0.7632, 0.6189], ["Ti", 0.8836, 0.8218, 0.9182], ["O", 0.7877, 0.1917, 0.8489], ["O", 0.2563, 0.5601, 0.3819], ["O", 0.6894, 0.97, 0.4377], ["Ti", 0.6333, 0.8983, 0.7474], ["O", 0.4443, 0.5598, 0.231], ["O", 0.4961, 0.8408, 0.3539], ["Ti", 0.6462, 0.2511, 0.2167], ["O", 0.9837, 0.1256, 0.7025], ["O", 0.0848, 0.8896, 0.9952], ["O", 0.975, 0.8877, 0.4598], ["O", 0.3312, 0.9685, 0.1501], ["O", 0.978, 0.8932, 0.7987], ["O", 0.7707, 0.7436, 0.4029], ["O", 0.7535, 0.4761, 0.4002], ["Hf", 0.9658, 0.2207, 0.8551], ["O", 0.6449, 0.388, 0.5933], ["O", 0.1636, 0.1593, 0.1507], ["Ti", 0.2131, 0.8281, 0.569], ["O", 0.1123, 0.6689, 0.107], ["O", 0.6585, 0.5963, 0.6964], ["O", 0.2604, 0.9241, 0.441], ["Ti", 0.6049, 0.4597, 0.4622], ["O", 0.0895, 0.1045, 0.9151], ["O", 0.598, 0.8088, 0.6081], ["Ti", 0.4946, 0.6624, 0.606], ["O", 0.3083, 0.6808, 0.0096]]}, "structure_after_r2scan": {"lattice_angstrom": [[11.212, -0.162, 0.132], [-0.162, 11.381, -0.157], [0.132, -0.157, 11.301]], "sites_fractional": [["Ti", 0.4219, 0.0152, 0.861], ["O", 0.9873, 0.7314, 0.2982], ["Ti", 0.8088, 0.6537, 0.7248], ["Ti", 0.7506, 0.0952, 0.997], ["Hf", 0.5438, 0.4449, 0.7267], ["O", 0.925, 0.6567, 0.8669], ["O", 0.4943, 0.8508, 0.8444], ["Ti", 0.9851, 0.5053, 0.8267], ["Ti", 0.9303, 0.7282, 0.4472], ["O", 0.0532, 0.345, 0.7518], ["Ti", 0.9484, 0.6794, 0.1548], ["O", 0.4617, 0.4993, 0.5699], ["O", 0.5673, 0.4521, 0.9043], ["O", 0.9717, 0.5636, 0.4594], ["O", 0.718, 0.2149, 0.3551], ["O", 0.7278, 0.3395, 0.1382], ["O", 0.1207, 0.719, 0.5139], ["Hf", 0.3569, 0.7394, 0.8519], ["O", 0.2969, 0.9024, 0.9391], ["O", 0.8941, 0.5173, 0.6986], ["O", 0.9225, 0.0588, 0.2451], ["Ti", 0.6569, 0.1425, 0.7534], ["O", 0.1047, 0.1528, 0.3929], ["Hf", 0.0444, 0.2254, 0.5578], ["Hf", 0.3454, 0.1481, 0.154], ["O", 0.3429, 0.4245, 0.0541], ["Ti", 0.7592, 0.1181, 0.4681], ["O", 0.7455, 0.7887, 0.8334], ["O", 0.1503, 0.5149, 0.8754], ["O", 0.1227, 0.9473, 0.6384], ["O", 0.7652, 0.9808, 0.6989], ["O", 0.0974, 0.4071, 0.1297], ["O", 0.9185, 0.0853, 0.4981], ["O", 0.1039, 0.9371, 0.2185], ["Hf", 0.9357, 0.9513, 0.6335], ["O", 0.6962, 0.1712, 0.6032], ["O", 0.4294, 0.0973, 0.2992], ["Ti", 0.0225, 0.0076, 0.3471], ["Hf", 0.2015, 0.528, 0.0382], ["O", 0.2999, 0.3114, 0.2645], ["O", 0.556, 0.2587, 0.7932], ["O", 0.8576, 0.7739, 0.0731], ["Hf", 0.2201, 0.8303, 0.1013], ["Hf", 0.1207, 0.2941, 0.2748], ["O", 0.2147, 0.2673, 0.6127], ["Ti", 0.3784, 0.9431, 0.3161], ["O", 0.1963, 0.5142, 0.6285], ["O", 0.9379, 0.3276, 0.2809], ["Hf", 0.9007, 0.3742, 0.1121], ["O", 0.8603, 0.9802, 0.996], ["O", 0.9225, 0.399, 0.9304], ["O", 0.5343, 0.0235, 0.7204], ["O", 0.5371, 0.3688, 0.3297], ["Ti", 0.2192, 0.3851, 0.715], ["Ti", 0.8976, 0.4161, 0.4212], ["O", 0.3038, 0.0462, 0.773], ["O", 0.4415, 0.6187, 0.7566], ["O", 0.6623, 0.1115, 0.1326], ["O", 0.2373, 0.7945, 0.7403], ["O", 0.3629, 0.3798, 0.7969], ["Ti", 0.642, 0.8193, 0.4417], ["O", 0.0972, 0.3831, 0.4375], ["O", 0.8779, 0.5396, 0.1569], ["O", 0.8948, 0.3133, 0.5364], ["Ti", 0.424, 0.4102, 0.2178], ["Hf", 0.0207, 0.0426, 0.0853], ["O", 0.9207, 0.1972, 0.0431], ["O", 0.5601, 0.6412, 0.4405], ["O", 0.3034, 0.7822, 0.2522], ["O", 0.6359, 0.0322, 0.9027], ["O", 0.4011, 0.1412, 0.9758], ["Ti", 0.1423, 0.5463, 0.4841], ["O", 0.3647, 0.7295, 0.5378], ["Hf", 0.4555, 0.3277, 0.9426], ["Hf", 0.1527, 0.9507, 0.8273], ["O", 0.4916, 0.2832, 0.1251], ["Hf", 0.3959, 0.6761, 0.3488], ["O", 0.8748, 0.758, 0.6199], ["Ti", 0.8812, 0.8203, 0.9216], ["O", 0.7903, 0.1889, 0.8552], ["O", 0.2587, 0.5602, 0.3748], ["O", 0.6946, 0.9706, 0.4437], ["Ti", 0.6353, 0.8935, 0.7484], ["O", 0.4502, 0.5656, 0.2233], ["O", 0.5044, 0.8418, 0.3473], ["Ti", 0.6366, 0.2453, 0.2226], ["O", 0.9856, 0.126, 0.7018], ["O", 0.0791, 0.8883, 0.9972], ["O", 0.9767, 0.8893, 0.46], ["O", 0.3277, 0.9725, 0.1535], ["O", 0.9753, 0.8937, 0.8003], ["O", 0.7745, 0.7447, 0.4017], ["O", 0.7543, 0.4784, 0.404], ["Hf", 0.9692, 0.2195, 0.8568], ["O", 0.633, 0.376, 0.5841], ["O", 0.1613, 0.1592, 0.1506], ["Ti", 0.2205, 0.8314, 0.5693], ["O", 0.1053, 0.6681, 0.1018], ["O", 0.6609, 0.5913, 0.6878], ["O", 0.2799, 0.9276, 0.4454], ["Ti", 0.6005, 0.4575, 0.4597], ["O", 0.0884, 0.1023, 0.9147], ["O", 0.6, 0.8057, 0.6076], ["Ti", 0.4919, 0.6598, 0.6019], ["O", 0.3071, 0.6826, 0.0103]]}, "run_times": ["r²SCAN and HSE06 on the channel's crystal in our DFT code (8 atoms): 64 s on 16 vCPUs (AMD EPYC).", "melt, quench and vibrations of the glass with PET-MAD, 6 runs (105 atoms): 894 to 1,101 s each on 4 vCPUs (Intel Xeon).", "r²SCAN relaxation of the glass in our DFT code, 6 runs (105 atoms): 194 to 494 s each on 16 vCPUs (AMD EPYC).", "levels of the glass in our DFT code, once with HSE06 and twice with dielectric-dependent PBE0, 6 runs (105 atoms): 345 to 821 s each on 16 vCPUs (AMD EPYC, Intel Xeon).", "melt and quench of the insulator on the channel with PET-MAD, 10 runs (250 atoms): 486 to 1,178 s each on 16 vCPUs (AMD EPYC, Intel Xeon).", "r²SCAN relaxation of the stack in our DFT code, 10 runs (250 atoms): 453 to 1,025 s each on 16 vCPUs (AMD EPYC, Intel Xeon)."]}